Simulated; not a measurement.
{"series": "Ions by the loss of O from V(O)Meₙ, in the gas", "what_changes": "the number of Me ligands, n", "about": "These values are gathered from the members' own records, and the series may have further members that aren't given here. A pair of members is compared in the methods that have both. The methods disagree on it if two put it in opposite orders, each by more than any stated margin, and it's otherwise too close to tell if one is within that margin. Signs are counted likewise. A percentage is null where the mean size is within the margin. Agreement between methods doesn't show that they're right.", "quantities": [{"quantity": "the threshold at 0 K of dissociative attachment, with the electron on what is lost, in eV", "methods_and_checks": ["A threshold is the least energy that an electron has to bring for the parts at rest, with no barrier or resonance calculated, and a negative one means that the step gives out energy. Single points in PySCF, in a triple-zeta basis with diffuse functions (quadruple zeta for CCSD(T)), on ωB97X-D3(BJ) structures, with a shared spin–orbit shift and, unless the value is vertical, zero-point energy. A member may never have been made. Each ion has the lowest form that any start reached. Other isomers weren't searched for, and may lie lower. Thresholds of attachment aren't checked against measurements."], "members": [{"member": "e⁻ + VO → V + O⁻", "note": "The methods disagree on the spin of V: the sextet is lower in PBE0-D3(BJ) and r²SCAN-D4, by up to 0.53 eV. The relaxed V is taken as the quartet in every method. ωB97M-V is 0.52 eV from CCSD(T) for this value, so the main value is unsure. Its own record has more doubts.", "ωB97M-V": 4.58, "PBE0-D3(BJ)": 5.23, "r²SCAN-D4": 5.64, "B2GP-PLYP-D3(BJ)": 5.06, "CCSD(T)": 5.1}, {"member": "e⁻ + V(O)Me → VMe + O⁻", "note": "ωB97M-V is 0.56 eV from CCSD(T) for this value, so the main value is unsure. CCSD(T) is unsure, since its triples move it by 0.80 eV for this value.", "ωB97M-V": 4.77, "PBE0-D3(BJ)": 4.78, "r²SCAN-D4": 5.09, "B2GP-PLYP-D3(BJ)": 5.22, "CCSD(T)": 5.34}, {"member": "e⁻ + V(O)Me2 → VMe2 + O⁻", "note": "ωB97M-V is 0.73 eV from CCSD(T) for this value, so the main value is unsure. CCSD(T) is unsure, since its triples move it by 1.02 eV for this value.", "ωB97M-V": 4.75, "PBE0-D3(BJ)": 4.86, "r²SCAN-D4": 5.38, "B2GP-PLYP-D3(BJ)": 5.46, "CCSD(T)": 5.48}, {"member": "e⁻ + V(O)Me3 → VMe3 + O⁻", "note": "ωB97M-V is 0.96 eV from CCSD(T) for this value, so the main value is unsure. CCSD(T) is unsure, since its triples move it by 1.25 eV for this value.", "ωB97M-V": 4.79, "PBE0-D3(BJ)": 4.96, "r²SCAN-D4": 5.64, "B2GP-PLYP-D3(BJ)": 5.95, "CCSD(T)": 5.75}], "agreement": {"margin": 0.05, "all methods": {"on_each_member's_sign": {"agree": 4, "disagree": 0}, "on_each_pair's_order": {"agree": 0, "disagree": 3, "too_close_to_tell": 3}}, "PBE0-D3(BJ) against ωB97M-V": {"on_each_member's_sign": {"agree": 4, "disagree": 0}, "on_each_pair's_order": {"agree": 0, "disagree": 3, "too_close_to_tell": 3}, "mean_difference": 0.235, "mean_absolute_difference_as_percent_of_the_mean_size": 5.0, "mean_absolute_difference_in_changes_between_members_as_percent_of_their_mean_size": 304.6}, "r²SCAN-D4 against ωB97M-V": {"on_each_member's_sign": {"agree": 4, "disagree": 0}, "on_each_pair's_order": {"agree": 0, "disagree": 2, "too_close_to_tell": 4}, "mean_difference": 0.715, "mean_absolute_difference_as_percent_of_the_mean_size": 15.1, "mean_absolute_difference_in_changes_between_members_as_percent_of_their_mean_size": 375.4}, "B2GP-PLYP-D3(BJ) against ωB97M-V": {"on_each_member's_sign": {"agree": 4, "disagree": 0}, "on_each_pair's_order": {"agree": 3, "disagree": 0, "too_close_to_tell": 3}, "mean_difference": 0.7, "mean_absolute_difference_as_percent_of_the_mean_size": 14.8, "mean_absolute_difference_in_changes_between_members_as_percent_of_their_mean_size": 363.1}, "CCSD(T) against ωB97M-V": {"on_each_member's_sign": {"agree": 4, "disagree": 0}, "on_each_pair's_order": {"agree": 3, "disagree": 0, "too_close_to_tell": 3}, "mean_difference": 0.695, "mean_absolute_difference_as_percent_of_the_mean_size": 14.7, "mean_absolute_difference_in_changes_between_members_as_percent_of_their_mean_size": 227.7}}}, {"quantity": "the threshold at 0 K of dissociative ionisation, in eV", "methods_and_checks": ["A threshold is the least energy that an electron has to bring for the parts at rest, with no barrier or resonance calculated, and a negative one means that the step gives out energy. Single points in PySCF, in a triple-zeta basis with diffuse functions (quadruple zeta for CCSD(T)), on ωB97X-D3(BJ) structures, with a shared spin–orbit shift and, unless the value is vertical, zero-point energy. A member may never have been made. Each ion has the lowest form that any start reached. Other isomers weren't searched for, and may lie lower. The check that follows covers only the members that are marked as within it. On 16 measured thresholds of dissociative ionisation (of halomethanes, three hydrides and three carbonyls), ωB97M-V is off by a mean of 0.25 eV (2.1%), which passes the limit of 3% that was set beforehand, as do its trends."], "members": [{"member": "e⁻ + VO → V⁺ + O + 2 e⁻", "note": "ωB97M-V is 0.68 eV from CCSD(T) for this value, so the main value is unsure. CCSD(T) is unsure, since its triples move it by 1.03 eV for this value.", "ωB97M-V": 12.68, "PBE0-D3(BJ)": 12.96, "r²SCAN-D4": 13.5, "B2GP-PLYP-D3(BJ)": 13.12, "CCSD(T)": 13.35}, {"member": "e⁻ + V(O)Me → VMe⁺ + O + 2 e⁻", "note": "ωB97M-V is 0.55 eV from CCSD(T) for this value, so the main value is unsure. CCSD(T) is unsure, since its triples move it by 1.03 eV for this value. Its own record has more doubts.", "ωB97M-V": 12.91, "PBE0-D3(BJ)": 12.97, "r²SCAN-D4": 13.54, "B2GP-PLYP-D3(BJ)": 13.25, "CCSD(T)": 13.47}, {"member": "e⁻ + V(O)Me2 → VMe2⁺ (rearranged) + O + 2 e⁻", "note": "VMe2⁺ has 2 new V–H contacts at a bonding distance (2.04 Å) and 1 new C–C contact at a bonding distance (1.53 Å). So this value isn't comparable with an intact ion's. ωB97M-V is 0.83 eV from CCSD(T) for this value, so the main value is unsure. CCSD(T) is unsure, since its triples move it by 1.41 eV for this value.", "ωB97M-V": 12.68, "PBE0-D3(BJ)": 12.65, "r²SCAN-D4": 13.56, "B2GP-PLYP-D3(BJ)": 13.25, "CCSD(T)": 13.51}, {"member": "e⁻ + V(O)Me3 → VMe3⁺ (rearranged) + O + 2 e⁻", "note": "VMe3⁺ has 2 new V–H contacts at a bonding distance (2.03, 2.05 Å) and 1 new C–C contact at a bonding distance (1.53 Å). So this value isn't comparable with an intact ion's. ωB97M-V is 1.00 eV from CCSD(T) for this value, so the main value is unsure. CCSD(T) is unsure, since its triples move it by 1.70 eV for this value.", "ωB97M-V": 12.77, "PBE0-D3(BJ)": 12.81, "r²SCAN-D4": 13.86, "B2GP-PLYP-D3(BJ)": 13.82, "CCSD(T)": 13.77}], "agreement": {"margin": 0.05, "all methods": {"on_each_member's_sign": {"agree": 4, "disagree": 0}, "on_each_pair's_order": {"agree": 1, "disagree": 3, "too_close_to_tell": 2}}, "PBE0-D3(BJ) against ωB97M-V": {"on_each_member's_sign": {"agree": 4, "disagree": 0}, "on_each_pair's_order": {"agree": 3, "disagree": 1, "too_close_to_tell": 2}, "mean_difference": 0.0875, "mean_absolute_difference_as_percent_of_the_mean_size": 0.8, "mean_absolute_difference_in_changes_between_members_as_percent_of_their_mean_size": 121.8}, "r²SCAN-D4 against ωB97M-V": {"on_each_member's_sign": {"agree": 4, "disagree": 0}, "on_each_pair's_order": {"agree": 2, "disagree": 1, "too_close_to_tell": 3}, "mean_difference": 0.855, "mean_absolute_difference_as_percent_of_the_mean_size": 6.7, "mean_absolute_difference_in_changes_between_members_as_percent_of_their_mean_size": 184.6}, "B2GP-PLYP-D3(BJ) against ωB97M-V": {"on_each_member's_sign": {"agree": 4, "disagree": 0}, "on_each_pair's_order": {"agree": 3, "disagree": 1, "too_close_to_tell": 2}, "mean_difference": 0.6, "mean_absolute_difference_as_percent_of_the_mean_size": 4.7, "mean_absolute_difference_in_changes_between_members_as_percent_of_their_mean_size": 289.7}, "CCSD(T) against ωB97M-V": {"on_each_member's_sign": {"agree": 4, "disagree": 0}, "on_each_pair's_order": {"agree": 3, "disagree": 1, "too_close_to_tell": 2}, "mean_difference": 0.765, "mean_absolute_difference_as_percent_of_the_mean_size": 6.0, "mean_absolute_difference_in_changes_between_members_as_percent_of_their_mean_size": 189.7}}}, {"quantity": "the threshold at 0 K of dissociative attachment, with the electron on what remains, in eV", "methods_and_checks": ["A threshold is the least energy that an electron has to bring for the parts at rest, with no barrier or resonance calculated, and a negative one means that the step gives out energy. Single points in PySCF, in a triple-zeta basis with diffuse functions (quadruple zeta for CCSD(T)), on ωB97X-D3(BJ) structures, with a shared spin–orbit shift and, unless the value is vertical, zero-point energy. A member may never have been made. Each ion has the lowest form that any start reached. Other isomers weren't searched for, and may lie lower. Thresholds of attachment aren't checked against measurements."], "members": [{"member": "e⁻ + VO → V⁻ + O", "note": "ωB97M-V is 0.52 eV from CCSD(T) for this value, so the main value is unsure. CCSD(T) is unsure, since its triples move it by 0.76 eV for this value.", "ωB97M-V": 5.6, "PBE0-D3(BJ)": 5.8, "r²SCAN-D4": 6.22, "B2GP-PLYP-D3(BJ)": 6.11, "CCSD(T)": 6.12}, {"member": "e⁻ + V(O)Me → VMe⁻ + O", "note": "ωB97M-V is 0.37 eV from CCSD(T) for this value, so the main value is unsure. CCSD(T) is unsure, since its triples move it by 0.85 eV for this value.", "ωB97M-V": 5.58, "PBE0-D3(BJ)": 5.66, "r²SCAN-D4": 6.12, "B2GP-PLYP-D3(BJ)": 5.98, "CCSD(T)": 5.95}, {"member": "e⁻ + V(O)Me2 → VMe2⁻ + O", "note": "ωB97M-V is 0.58 eV from CCSD(T) for this value, so the main value is unsure. CCSD(T) is unsure, since its triples move it by 1.15 eV for this value.", "ωB97M-V": 5.65, "PBE0-D3(BJ)": 5.57, "r²SCAN-D4": 6.18, "B2GP-PLYP-D3(BJ)": 6.34, "CCSD(T)": 6.24}, {"member": "e⁻ + V(O)Me3 → VMe3⁻ + O", "note": "ωB97M-V is 0.85 eV from CCSD(T) for this value, so the main value is unsure. CCSD(T) is unsure, since its triples move it by 1.49 eV for this value.", "ωB97M-V": 5.17, "PBE0-D3(BJ)": 5.28, "r²SCAN-D4": 6.13, "B2GP-PLYP-D3(BJ)": 6.29, "CCSD(T)": 6.02}], "agreement": {"margin": 0.05, "all methods": {"on_each_member's_sign": {"agree": 4, "disagree": 0}, "on_each_pair's_order": {"agree": 0, "disagree": 4, "too_close_to_tell": 2}}, "PBE0-D3(BJ) against ωB97M-V": {"on_each_member's_sign": {"agree": 4, "disagree": 0}, "on_each_pair's_order": {"agree": 3, "disagree": 1, "too_close_to_tell": 2}, "mean_difference": 0.0775, "mean_absolute_difference_as_percent_of_the_mean_size": 2.1, "mean_absolute_difference_in_changes_between_members_as_percent_of_their_mean_size": 59.6}, "r²SCAN-D4 against ωB97M-V": {"on_each_member's_sign": {"agree": 4, "disagree": 0}, "on_each_pair's_order": {"agree": 2, "disagree": 0, "too_close_to_tell": 4}, "mean_difference": 0.662, "mean_absolute_difference_as_percent_of_the_mean_size": 12.0, "mean_absolute_difference_in_changes_between_members_as_percent_of_their_mean_size": 93.8}, "B2GP-PLYP-D3(BJ) against ωB97M-V": {"on_each_member's_sign": {"agree": 4, "disagree": 0}, "on_each_pair's_order": {"agree": 1, "disagree": 2, "too_close_to_tell": 3}, "mean_difference": 0.68, "mean_absolute_difference_as_percent_of_the_mean_size": 12.4, "mean_absolute_difference_in_changes_between_members_as_percent_of_their_mean_size": 160.3}, "CCSD(T) against ωB97M-V": {"on_each_member's_sign": {"agree": 4, "disagree": 0}, "on_each_pair's_order": {"agree": 3, "disagree": 1, "too_close_to_tell": 2}, "mean_difference": 0.583, "mean_absolute_difference_as_percent_of_the_mean_size": 10.6, "mean_absolute_difference_in_changes_between_members_as_percent_of_their_mean_size": 103.4}}}]}